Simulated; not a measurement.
{"formula": "CaYAuTe2Se", "space_group": "Cmcm", "property": "effective masses", "method": {"name": "r²SCAN+rVV10 without spin–orbit coupling or phonons, as the bare bands' conductivity masses, averaged over each edge's carriers at 300 K", "program": "The DFT code and BoltzTraP2 26.3.1", "known_error": "In our tests against HSE06 with spin–orbit coupling, r²SCAN's mean masses were 8% off for the electrons of 12 semiconductors and 13% off for the holes of nine, which were mostly too light."}, "notes": ["A carrier's mass is the harmonic mean over directions.", "The distance to the next band is the least at one k-point, among the states within 0.1 eV of the edge.", "Spin–orbit coupling on its heavy atoms can change the masses markedly.", "The remaining notes are on the crystal's structure and ground state.", "Without spin–orbit coupling, a narrow gap in r²SCAN+rVV10 of a compound of Sb, Te, Hg or Tl can be too wide as well as too narrow.", "With spin–orbit coupling a gap in r²SCAN+rVV10 is usually too narrow, so it needn't be nearer the real one than the gap without."], "values": {"electron_mass_mₑ": 0.44, "electron_masses_by_direction_mₑ": {"along a": 0.36, "along b": 0.39, "along c": 0.66}, "electron_density_of_states_mass_mₑ": 0.42, "effective_density_of_conduction_states_at_300_K_per_cm3": 6.8e+18, "conduction_bottom_at": "Γ", "distance_to_the_next_conduction_band_eV": 0.29, "hole_mass_mₑ": 0.56, "hole_masses_by_direction_mₑ": {"along a": 0.39, "along b": 0.61, "along c": 0.86}, "hole_density_of_states_mass_mₑ": 0.77, "effective_density_of_valence_states_at_300_K_per_cm3": 1.7e+19, "valence_top_at": "Γ", "distance_to_the_next_valence_band_eV": 0.0}, "structure": {"cell": {"a": 4.235, "b": 14.284, "c": 10.658}, "sites": [["Ca", "4c", 0, 0.2595, 0.25], ["Y", "4a", 0, 0, 0], ["Au", "4c", 0, 0.5234, 0.25], ["Te", "8f", 0, 0.3486, 0.5598], ["Se", "4c", 0, 0.9098, 0.25]], "relaxed_in": "r²SCAN+rVV10", "starting_structure": "a calculated one from the Open Quantum Materials Database"}, "ground_state": {"method": "r²SCAN+rVV10", "program": "dft", "energy_above_hull_meV_per_atom": 104, "magnetic_order": "none"}, "run_times": {"this_property": ["r²SCAN+rVV10 single point with band energies, 6 runs (12 atoms, 80 k-points): from 9 s (bands at 42 k-points) to 23 s (bands at 320 k-points) on 16 vCPUs (AMD EPYC), summing to 1.7 min.", "BoltzTraP2, band interpolation and Boltzmann transport (12 atoms, 7 bands, 556 irreducible k-points): 13 s on 4 vCPUs (AMD EPYC).", "Together these used 29 vCPU-minutes."]}}